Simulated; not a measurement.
{"formula": "C15H18N2O5", "space_group": "P-1", "property": "Bader charges", "method": {"name": "r²SCAN+rVV10, with Bader's analysis of the density", "program": "our DFT code", "known_error": "In our tests on over 100 crystals, our DFT code's and VASP's mean charges of an element differed by 0.01 e in the median, and by about 0.3 e at most, in perchlorates, where our DFT code's match a calculation with all the electrons."}, "notes": ["Sites are numbered by element in the order of the structure's list, and are given only where an element's atoms differ by 0.05 e or more.", "A Bader charge is not an oxidation state: in a salt it's usually smaller, and in an alloy it also counts how the atoms share the space.", "Our own script averages the atoms' charges, and gives any maximum of the density on a bond between two like atoms of a non-metal or metalloid to those atoms.", "The remaining notes are on the crystal's structure and ground state.", "In a crystal of molecules, the gap in r²SCAN+rVV10 was typically 35 to 45% narrower than by G₀W₀ in our tests."], "values": {"mean_charges_e": {"C": 0.25, "H": 0.28, "O": -1.25, "N": -1.32}, "charges_of_unlike_sites_e": {"C1": 0.42, "C2": -0.01, "C3": 0.0, "C4": -0.02, "C5": 0.41, "C6": -0.04, "C7": 1.61, "C8": 0.01, "C9": 0.0, "C10": 1.06, "C11": 0.45, "C12": -0.04, "C13": -0.01, "C14": -0.01, "C15": -0.03, "H1": 0.65, "H2": 0.05, "H3": 0.06, "H4": 0.64, "H5": 0.08, "H6": 0.08, "H7": 0.53, "H8": 0.05, "H9": 0.08, "H10": 0.07, "H11": 0.04, "H12": 0.63, "H13": 0.09, "H14": 0.08, "H15": 0.63, "H16": 0.07, "H17": 0.62, "H18": 0.63, "O1": -1.29, "O2": -1.16, "O3": -1.25, "O4": -1.27, "O5": -1.29, "N1": -1.37, "N2": -1.28}, "mean_basin_volumes_Å3": {"C": 9.5, "H": 4.6, "O": 17.6, "N": 14.3}}, "structure": {"cell": {"a": 6.66, "b": 10.623, "c": 11.306, "alpha": 115.27, "beta": 101.11, "gamma": 97.89}, "sites": [["C", "2i", 0.1649, 0.2902, 0.0193], ["C", "2i", 0.2049, 0.0716, 0.2501], ["C", "2i", 0.1975, 0.6778, 0.5864], ["C", "2i", 0.2094, -0.0008, 0.3269], ["C", "2i", 0.2267, 0.8118, 0.5907], ["C", "2i", 0.2319, 0.6768, 0.7109], ["C", "2i", 0.2407, 0.3021, 0.2362], ["C", "2i", 0.2538, 0.2214, 0.3144], ["C", "2i", 0.2621, 0.0746, 0.4694], ["C", "2i", 0.2612, 0.9971, 0.5489], ["C", "2i", 0.2879, 0.9419, 0.7134], ["C", "2i", 0.2905, 0.8053, 0.8342], ["C", "2i", 0.3108, 0.2975, 0.4567], ["C", "2i", 0.3146, 0.2252, 0.5334], ["C", "2i", 0.3189, 0.9389, 0.8378], ["H", "2i", 0.039, 0.4099, 0.812], ["H", "2i", 0.0203, 0.328, 0.0194], ["H", "2i", 0.1568, 0.2107, 0.917], ["H", "2i", 0.168, 0.5531, 0.2448], ["H", "2i", 0.1545, 0.5796, 0.4908], ["H", "2i", 0.1613, 0.0122, 0.1399], ["H", "2i", 0.1712, 0.7782, 0.3876], ["H", "2i", 0.1699, 0.8829, 0.2749], ["H", "2i", 0.216, 0.5758, 0.7145], ["H", "2i", 0.3007, 0.3807, 0.058], ["H", "2i", 0.3147, 0.7989, 0.9291], ["H", "2i", 0.3104, 0.6742, 0.1596], ["H", "2i", 0.3525, 0.4138, 0.5065], ["H", "2i", 0.3566, 0.2854, 0.6434], ["H", "2i", 0.3474, 0.5631, 0.9535], ["H", "2i", 0.3629, 0.0369, 0.9337], ["H", "2i", 0.3949, 0.4163, 0.867], ["H", "2i", 0.4743, 0.2131, 0.8054], ["O", "2i", 0.1167, 0.6275, 0.2273], ["O", "2i", 0.1857, 0.218, 0.1015], ["O", "2i", 0.2744, 0.4332, 0.2886], ["O", "2i", 0.297, 0.477, 0.8647], ["O", "2i", 0.4285, 0.6919, 0.1239], ["N", "2i", 0.2101, 0.851, 0.4894], ["N", "2i", 0.3083, 0.0556, 0.6843]], "relaxed_in": "r²SCAN+rVV10", "starting_structure": "a measured one from the Crystallography Open Database"}, "ground_state": {"method": "r²SCAN+rVV10", "program": "our DFT code", "energy_above_hull_meV_per_atom": 139, "magnetic_order": "none"}, "notes_on_the_results": {"notes": ["The remaining notes are on the crystal's structure and ground state.", "Its volume ends 6% smaller than in the measured structure from which it began. The calculation leaves out thermal and zero-point expansion."]}, "run_times": {"this_property": ["Our DFT code, r²SCAN+rVV10 single point with Bader charges (80 atoms, 80 k-points): 41 s on 16 vCPUs (AMD EPYC)."]}}